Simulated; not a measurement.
{"material": "amorphous SiO₂/largely crystalline HfO₂ with an oxide layer of 50% Nb and 50% Zr, at 10.9×10¹⁴ cations/cm²", "family": "thinner and thicker dipole layers between amorphous silica and largely crystalline hafnia", "design": {"dopant": "Zr", "codopant": "Nb", "share": 50, "cations": 12}, "added_cations_1e14_per_cm2": {"Nb": 5.44, "Zr": 5.44}, "method": "Learned potentials made this structure. NEP89 quenched the two films, and PET-MAD relaxed them, and then, with every mass set to 25 u, melted the middle of the stack at 5000 K, held it at 3200 K for 4.5 ps, cooled it to 1400 K in 9 ps and then to 100 K, and relaxed it. r²SCAN at 500 eV (PAW, Γ point, dipole correction) then relaxed it for up to 12 steps, towards 0.12 eV/Å. Atoms tagged 0 stayed where the potentials put them, and those tagged 2 moved as one body. The undoped stacks' and crystalline oxides' values were calculated beforehand in the DFT code, with the same PAW files. A threshold shift is the vacuum step of a blank, which is the same stack with a layer of HfO₂, less this stack's. The blank's layer has as many cations as this one. What HSE06 adds to the blank is taken from a blank with eight. No cell was tested for whether bonds still join the silica to the hafnia.", "check_against_measurements": "At this dose the method failed its check. With La, Al and Y, mean shifts from the blank were 0.37 V off, where predicting no shift gives 0.29, though the three came out in the measured order. From the stack with no layer, which wasn't the check's zero, they were 0.20 V off. The measured values were interpolated or scaled from other doses, and the other elements and quantities are unchecked at this one. No measured shift was compared for Nb. No measured shift was compared for Zr.", "limits": "There is no silicon channel, gate metal or fixed charge, and the layer was put at the interface by hand. The potentials have no explicit long-range electrostatics. PET-MAD's energies favour large dipoles more than r²SCAN's do, so it probably exaggerates differences between layers. The slab's free faces can set its gap. The melt's height is fixed by an assumed volume for each oxide, which the added thickness mostly repeats.", "note": "This is one small glass. Its step scatters from glass to glass by 0.6 to 1.2 V, depending on the layer, so only the mean of many is a prediction. A state's shares are as the DFT code divides it among the atoms, and another division would give other shares.", "zero_of_the_shifts": "The blank only adds HfO₂ to HfO₂, which should shift nothing, yet its vacuum step lies 0.41 ± 0.05 V from that of the stack with no layer, for an unknown cause. So the zero of these shifts is unsure by about that much, and those from the blank were mostly more negative than the measured ones. This layer's mean shift is negative from the blank and positive from the stack with no layer, so the calculation doesn't show which way it moves a threshold.", "threshold_shift_of_all_cells_V": {"mean": -0.252, "standard_error": 0.07, "cells": 127, "mean_from_the_stack_with_no_layer": 0.148}, "r2SCAN": {"vacuum_step_hafnia_less_silica_eV": -2.711, "slab_gap_eV": 2.449, "highest_filled_state_shares": {"O": 0.95, "Si": 0.04, "Hf": 0.0, "Zr": 0.0, "Nb": 0.01}, "lowest_empty_state_shares": {"O": 0.34, "Si": 0.0, "Hf": 0.07, "Zr": 0.0, "Nb": 0.59}, "threshold_shift_V": 1.454, "largest_force_left_eV_per_angstrom": 0.135, "dopants": {"Nb": {"effective_coordination_number": 5.15, "oxygen_bond_angstrom": 1.949, "share_of_its_oxygens_on_Si": 0.16, "share_of_its_oxygens_on_Hf": 0.71}, "Zr": {"effective_coordination_number": 4.82, "oxygen_bond_angstrom": 2.045, "share_of_its_oxygens_on_Si": 0.15, "share_of_its_oxygens_on_Hf": 0.63}}, "Si_O_Si_bridges": 42, "oxygens_on_one_Si": 12, "O_O_bonds": 0}, "HSE06_on_that_structure": {"vacuum_step_hafnia_less_silica_eV": -2.885, "slab_gap_eV": 3.525}, "structure_from_the_learned_potentials": {"cell_angstrom": [10.5, 10.5, 31.0], "elements": "O Si Si O O Si Si O O Si O O Si O O O O O Si O O O O O O O O O Si O O Si O O O Si Si O O O Si O O O Si O O Si O O Si Si Si O Si O O O O Si O O Si Si Si O Si Si O O O O Hf Hf O Hf Hf O O O Hf Hf O O O O O O O O O O Hf O O O Hf Hf Hf O O O O O O Hf O Hf O O O O O O O O O Hf Hf Hf O O O Hf O O O Hf O O Hf Hf Hf O O Hf O O Hf O O Hf O Hf O Zr Nb O O O O Nb O Zr O O O O O Zr Zr Zr O Nb Zr O O O O Nb O O O O O Nb O O O O O Nb O", "tags": "100010111110100100110000101010101110111100001000010111000110101000100110121112112212122212122221121221112221121211222221211111121211212222111122111111111111111111111111111111111111111", "positions_angstrom": [[10.156, 0.119, 9.929], [2.773, 7.508, 6.114], [5.548, 6.995, 6.918], [3.584, 1.217, 7.859], [2.709, 1.282, 10.46], [3.217, 6.475, 8.624], [10.272, 5.093, 10.668], [2.519, 2.92, 12.598], [4.632, 10.173, 9.633], [6.02, 9.636, 10.304], [8.299, 2.276, 9.525], [2.497, 7.604, 7.713], [2.238, 1.422, 12.023], [8.548, 8.969, 5.956], [0.393, 4.509, 6.692], [9.983, 9.113, 12.041], [6.854, 7.806, 7.43], [10.115, 5.268, 9.055], [3.978, 1.136, 9.438], [5.882, 8.019, 10.521], [9.142, 8.653, 8.526], [6.147, 5.694, 6.156], [2.276, 0.732, 5.726], [8.913, 0.657, 7.493], [2.31, 8.557, 17.651], [10.33, 0.14, 5.348], [0.636, 1.12, 12.138], [8.212, 4.478, 7.4], [9.972, 0.16, 11.552], [4.796, 1.503, 5.576], [9.247, 3.982, 11.268], [2.027, 4.667, 6.646], [3.186, 6.953, 10.173], [8.634, 0.68, 12.245], [5.022, 2.313, 9.865], [0.05, 9.358, 8.946], [5.449, 3.863, 9.604], [4.413, 8.009, 12.694], [6.136, 10.38, 11.749], [1.447, 7.681, 12.575], [6.69, 4.342, 6.857], [7.545, 0.778, 5.232], [4.416, 7.71, 5.962], [2.776, 3.269, 6.236], [7.063, 0.961, 12.488], [5.593, 3.934, 7.999], [2.401, 5.958, 5.678], [9.656, 5.201, 7.508], [9.346, 6.672, 6.897], [6.917, 4.319, 10.135], [8.824, 0.057, 5.961], [2.157, 4.527, 12.509], [0.312, 7.874, 11.424], [0.826, 8.326, 9.943], [1.202, 10.078, 6.054], [2.55, 5.073, 8.134], [4.798, 6.534, 8.278], [9.926, 6.535, 11.335], [1.256, 4.681, 11.143], [6.364, 1.635, 5.989], [3.418, 5.508, 12.59], [6.475, 1.238, 7.572], [7.903, 3.247, 10.782], [3.366, 1.736, 6.343], [7.773, 1.135, 8.555], [0.888, 9.844, 7.644], [6.227, 8.984, 17.352], [8.456, 7.984, 7.222], [6.737, 3.186, 5.744], [6.305, 7.868, 18.502], [7.262, 10.344, 9.478], [1.851, 8.677, 5.46], [4.791, 3.256, 21.617], [4.574, 2.226, 25.342], [6.512, 2.019, 21.538], [6.095, 6.184, 19.555], [2.949, 5.802, 20.328], [2.823, 1.077, 25.766], [1.127, 1.743, 20.13], [7.987, 6.098, 14.968], [2.821, 10.143, 24.238], [6.326, 10.142, 24.237], [2.561, 7.698, 15.129], [4.574, 3.479, 23.76], [2.115, 5.624, 16.816], [6.326, 8.769, 25.707], [9.824, 8.768, 25.718], [8.085, 8.731, 23.755], [2.912, 2.215, 21.834], [2.821, 6.33, 25.767], [10.044, 0.183, 18.134], [4.574, 0.754, 23.951], [9.821, 4.888, 24.243], [8.073, 6.006, 23.947], [6.325, 1.077, 25.765], [7.386, 5.444, 17.789], [8.073, 3.339, 21.674], [4.573, 7.476, 25.339], [1.141, 3.275, 21.549], [1.065, 8.73, 23.755], [8.076, 3.481, 23.758], [9.775, 9.985, 22.062], [4.594, 9.832, 20.227], [2.768, 9.933, 22.053], [1.073, 0.757, 23.95], [2.82, 4.89, 24.245], [4.572, 6.004, 23.952], [2.966, 0.771, 20.393], [7.692, 4.713, 20.124], [6.325, 3.518, 25.713], [6.373, 4.485, 22.244], [8.076, 0.757, 23.947], [2.874, 0.664, 18.357], [2.917, 7.477, 21.652], [1.072, 3.479, 23.763], [2.819, 8.769, 25.707], [6.323, 6.328, 25.765], [8.076, 2.224, 25.34], [6.323, 4.89, 24.242], [3.675, 7.036, 16.834], [4.574, 8.729, 23.755], [2.723, 4.707, 22.053], [9.866, 4.721, 21.928], [6.498, 1.596, 15.79], [4.682, 8.911, 16.713], [9.851, 2.17, 21.83], [1.855, 4.298, 19.476], [8.075, 7.476, 25.338], [8.367, 2.168, 19.764], [9.819, 3.516, 25.716], [9.891, 0.717, 20.349], [0.381, 8.797, 17.979], [1.07, 7.477, 25.339], [6.389, 0.033, 17.824], [9.82, 6.325, 25.767], [9.824, 10.138, 24.24], [9.823, 1.073, 25.768], [1.071, 6.005, 23.951], [6.468, 1.121, 19.561], [6.356, 9.457, 22.18], [4.751, 4.655, 20.198], [9.517, 6.154, 20.364], [2.823, 3.519, 25.718], [1.072, 2.223, 25.345], [1.219, 4.971, 13.821], [6.268, 5.288, 14.469], [4.504, 8.685, 21.68], [4.453, 0.99, 16.028], [10.196, 5.396, 16.484], [0.835, 9.564, 20.007], [7.991, 10.124, 20.251], [0.825, 4.315, 17.703], [9.452, 3.074, 17.284], [0.979, 6.353, 15.172], [6.408, 3.443, 15.223], [6.047, 5.765, 12.553], [4.079, 6.497, 18.739], [4.494, 4.886, 10.321], [8.516, 1.143, 15.807], [10.286, 1.301, 16.492], [2.863, 8.781, 13.369], [8.528, 6.954, 16.639], [1.325, 2.783, 16.876], [4.739, 6.568, 11.39], [1.076, 8.381, 21.625], [6.539, 0.906, 13.995], [9.909, 4.577, 19.091], [5.022, 6.156, 15.74], [6.628, 2.579, 18.025], [3.167, 10.401, 16.776], [7.033, 2.51, 11.938], [9.718, 7.546, 21.908], [5.265, 7.125, 21.133], [1.46, 0.094, 15.956], [4.625, 1.888, 19.976], [8.116, 8.799, 21.641], [10.302, 7.969, 16.139], [1.018, 6.708, 20.303], [7.704, 7.245, 20.642], [9.546, 7.429, 18.626], [7.4, 8.591, 16.328], [8.086, 3.753, 18.346], [2.898, 0.219, 12.915]]}, "structure_after_r2SCAN": {"cell_angstrom": [10.5, 10.5, 31.0], "elements": "O Si Si O O Si Si O O Si O O Si O O O O O Si O O O O O O O O O Si O O Si O O O Si Si O O O Si O O O Si O O Si O O Si Si Si O Si O O O O Si O O Si Si Si O Si Si O O O O Hf Hf O Hf Hf O O O Hf Hf O O O O O O O O O O Hf O O O Hf Hf Hf O O O O O O Hf O Hf O O O O O O O O O Hf Hf Hf O O O Hf O O O Hf O O Hf Hf Hf O O Hf O O Hf O O Hf O Hf O Zr Nb O O O O Nb O Zr O O O O O Zr Zr Zr O Nb Zr O O O O Nb O O O O O Nb O O O O O Nb O", "tags": "100010111110100100110000101010101110111100001000010111000110101000100110121112112212122212122221121221112221121211222221211111121211212222111122111111111111111111111111111111111111111", "positions_angstrom": [[10.222, 0.162, 9.902], [2.773, 7.508, 6.114], [5.548, 6.995, 6.918], [3.584, 1.217, 7.859], [2.709, 1.448, 10.398], [3.217, 6.475, 8.624], [10.265, 5.124, 10.656], [2.398, 3.055, 12.585], [4.644, 10.264, 9.794], [6.08, 9.682, 10.338], [8.323, 2.311, 9.466], [2.497, 7.604, 7.713], [2.367, 1.552, 11.983], [8.548, 8.969, 5.956], [0.393, 4.509, 6.692], [9.746, 9.128, 11.959], [6.854, 7.806, 7.43], [10.115, 5.268, 9.055], [4.008, 1.209, 9.426], [5.942, 8.062, 10.397], [9.142, 8.653, 8.526], [6.147, 5.694, 6.156], [2.276, 0.732, 5.726], [8.913, 0.657, 7.493], [2.795, 9.151, 17.207], [10.33, 0.14, 5.348], [0.904, 0.778, 12.179], [8.212, 4.478, 7.4], [10.033, 0.166, 11.516], [4.796, 1.503, 5.576], [9.3, 3.959, 11.249], [2.027, 4.667, 6.646], [3.172, 7.007, 10.15], [8.819, 0.946, 12.174], [5.069, 2.352, 9.87], [0.05, 9.358, 8.946], [5.488, 3.896, 9.598], [4.41, 8.179, 12.416], [6.364, 10.332, 11.812], [1.28, 7.814, 12.65], [6.69, 4.342, 6.857], [7.545, 0.778, 5.232], [4.416, 7.71, 5.962], [2.776, 3.269, 6.236], [7.214, 1.04, 12.449], [5.593, 3.934, 7.999], [2.401, 5.958, 5.678], [9.656, 5.201, 7.508], [9.346, 6.672, 6.897], [6.963, 4.376, 10.095], [8.824, 0.057, 5.961], [2.176, 4.697, 12.479], [0.15, 7.896, 11.45], [0.788, 8.345, 10.014], [1.202, 10.078, 6.054], [2.55, 5.073, 8.134], [4.798, 6.534, 8.278], [9.817, 6.534, 11.344], [1.284, 4.85, 11.11], [6.364, 1.635, 5.989], [3.468, 5.65, 12.547], [6.475, 1.238, 7.572], [7.938, 3.276, 10.719], [3.366, 1.736, 6.343], [7.773, 1.135, 8.555], [0.888, 9.844, 7.644], [6.739, 9.707, 16.764], [8.456, 7.984, 7.222], [6.737, 3.186, 5.744], [7.037, 8.537, 17.844], [7.292, 10.369, 9.482], [1.851, 8.677, 5.46], [5.359, 4.078, 21.116], [5.184, 3.027, 24.833], [7.061, 2.805, 21.053], [6.689, 6.932, 19.031], [3.544, 6.621, 19.842], [3.433, 1.878, 25.258], [1.722, 2.508, 19.634], [8.584, 6.77, 14.6], [3.431, 10.944, 23.73], [6.936, 10.943, 23.728], [2.896, 8.277, 14.708], [5.183, 4.28, 23.252], [2.639, 6.212, 16.35], [6.936, 9.57, 25.198], [10.434, 9.569, 25.21], [8.694, 9.532, 23.247], [3.482, 3.041, 21.356], [3.431, 7.131, 25.259], [10.505, 0.998, 17.688], [5.184, 1.555, 23.443], [10.431, 5.689, 23.734], [8.683, 6.808, 23.439], [6.934, 1.878, 25.256], [7.894, 6.11, 17.312], [8.667, 4.11, 21.171], [5.183, 8.277, 24.83], [1.716, 4.087, 21.012], [1.675, 9.531, 23.247], [8.686, 4.282, 23.25], [10.372, 10.761, 21.56], [5.331, 10.734, 19.767], [3.388, 10.745, 21.523], [1.682, 1.559, 23.441], [3.43, 5.691, 23.737], [5.182, 6.805, 23.444], [3.57, 1.605, 19.908], [8.265, 5.483, 19.641], [6.935, 4.319, 25.205], [6.968, 5.283, 21.742], [8.686, 1.558, 23.438], [3.414, 1.183, 17.951], [3.519, 8.317, 21.116], [1.682, 4.28, 23.254], [3.429, 9.571, 25.198], [6.933, 7.13, 25.257], [8.686, 3.025, 24.832], [6.933, 5.692, 23.734], [4.116, 7.668, 16.342], [5.184, 9.53, 23.247], [3.367, 5.53, 21.568], [10.442, 5.515, 21.473], [6.988, 2.21, 15.537], [5.159, 9.586, 16.247], [10.45, 2.963, 21.316], [2.439, 5.063, 19.081], [8.685, 8.277, 24.83], [8.912, 2.908, 19.31], [10.429, 4.317, 25.208], [10.475, 1.487, 19.821], [0.911, 9.599, 17.39], [1.68, 8.278, 24.831], [6.882, 0.738, 17.328], [10.43, 7.126, 25.259], [10.434, 10.939, 23.732], [10.433, 1.874, 25.259], [1.681, 6.806, 23.443], [6.976, 1.826, 19.134], [6.966, 10.231, 21.699], [5.342, 5.467, 19.699], [10.102, 6.929, 19.853], [3.433, 4.32, 25.209], [1.682, 3.024, 24.836], [1.261, 5.165, 13.776], [6.85, 5.874, 14.21], [5.113, 9.517, 21.175], [4.826, 1.781, 15.713], [10.685, 6.16, 16.274], [1.337, 10.302, 19.48], [8.564, 10.865, 19.761], [1.382, 4.992, 17.306], [9.981, 3.841, 16.776], [1.282, 6.903, 14.734], [6.962, 4.031, 14.881], [6.226, 5.994, 12.357], [4.671, 7.293, 18.242], [4.512, 4.913, 10.308], [8.986, 1.864, 15.389], [10.776, 2.051, 16.012], [2.898, 9.106, 12.893], [8.934, 7.778, 16.247], [1.872, 3.423, 16.545], [4.795, 6.635, 11.262], [1.649, 9.172, 21.096], [6.793, 1.09, 13.98], [10.483, 5.186, 18.741], [5.588, 6.836, 15.382], [7.175, 3.27, 17.613], [3.661, 11.046, 16.305], [7.021, 2.536, 11.825], [10.306, 8.316, 21.406], [5.845, 7.984, 20.554], [1.811, 0.63, 15.7], [5.17, 2.741, 19.458], [8.724, 9.563, 21.142], [10.729, 8.661, 15.673], [1.6, 7.464, 19.845], [8.271, 8.0, 20.164], [10.103, 8.2, 18.17], [7.873, 9.397, 15.672], [8.648, 4.455, 17.89], [3.321, 0.555, 12.854]]}, "run_times": ["melt and quench of 2 cells with the learned potential PET-MAD, 64 runs (183 atoms): 2,606 to 5,944 s each on 4 vCPUs (AMD EPYC, Intel Xeon).", "r²SCAN relaxation, 127 runs (183 atoms): 111 to 763 s each on 16 vCPUs (AMD EPYC, Intel Xeon).", "HSE06 single point, 4 runs (183 atoms): 611 to 882 s each on 16 vCPUs (AMD EPYC, Intel Xeon)."]}